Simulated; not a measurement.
{"formula": "LaZnIn", "space_group": "P6_3/mmc", "property": "magnetic moments under pressure", "method": {"name": "r²SCAN, from cells of slightly less and more volume with the shape and atoms relaxed, at 0 K", "program": "dft", "known_error": "In our tests of r²SCAN on three strongly magnetic metals, the net moment's fall with pressure was within 12% of the measured one in two of them, but three times too small in YFe₂, and in 29 crystals whose d ln m/d ln V was 1 or more, another meta-GGA found no magnetic order in half, and typically differed by a factor of two in the rest."}, "notes": ["The remaining notes are on the crystal's structure and ground state.", "A real form can lie above another if it is made at high pressure or temperature. DFT can also misrank two forms, as r²SCAN puts rutile above anatase, and hcp Co above bcc."], "caution": "The crystal's structure or ground state is in some doubt; see the notes after the results.", "values": {"log_moment_slope_with_log_volume": -2.92, "hydrostatic_bulk_modulus_GPa": 55.9}, "structure": {"cell": {"a": 4.743, "c": 8.018}, "sites": [["La", "2a", 0, 0, 0], ["Zn", "2c", "1/3", "2/3", 0.25], ["In", "2d", "1/3", "2/3", 0.75]], "relaxed_in": "r²SCAN", "starting_structure": "a calculated one from the Materials Project"}, "ground_state": {"method": "r²SCAN", "program": "dft", "energy_above_hull_meV_per_atom": 39, "magnetic_order": "ferromagnetic", "kind_of_order_is_decided_in_this_method": false}, "notes_on_the_results": {"notes": ["With 2% less and more volume (steps of 0.02 in ln V), and the shape and atoms relaxed, in the same magnetic order, the pressure changes by +1.16 and −1.08 GPa, which is a bulk modulus of 55.9 GPa. Each 1% of volume changes a by 0.19% and c by 0.62%.", "The integral of the spin density's size, which is 0.06 μB per atom, changes by +6.13% when squeezed and by −5.54% when stretched, so d ln m/d ln V is −2.92. The net moment changes by +0.014 and −0.009 μB per formula unit.", "The remaining notes are on the crystal's structure and ground state.", "The crystal lies 39 meV per atom above another structure of this formula, one from our own calculations in space group P6_3mc.", "DFT often gives a metal weak moments that the real one lacks, so this one's may not be real."]}, "run_times": {"this_property": ["r²SCAN relaxation in a fixed cell, 7 runs (6 atoms, 726 k-points, spin-polarised, 1 step): 9 to 12 s each on 16 vCPUs (AMD EPYC), summing to 74 s."]}}